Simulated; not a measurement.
{"formula": "Sc6Se2S", "space_group": "P2_1/c", "property": "surface energy and work function", "of": {"face": "(0 1 0)", "termination": "Sc, with Sc at 0.22 Å and Se at 0.46 Å beneath it as cut"}, "method": {"name": "r²SCAN on a slab", "program": "dft", "known_error": "In our r²SCAN tests, work functions were 0.2 eV too low on average and up to 0.7 (37 faces of 16 crystals), and five elements' mean surface energies within 21% of measurement; compounds' are untested."}, "notes": ["The surface stress is rough: in our test on one face of a metal, it went from 0.8 to 1.9 N/m with the mesh and the thickness.", "The cut breaks 28.8 Sc–Sc (3.24 to 3.59 Å), 10.8 Sc–Se (2.73 to 2.81 Å) and 3.6 Sc–S (2.52 Å) bonds per nm², for the two new faces together.", "The slab is bare and stoichiometric. A learned potential (PET-OMat) chose its cut and starting positions, from which r²SCAN relaxed it. A reconstruction may have been missed, and no other thickness was tried."], "structure": {"cell": {"a": 6.146, "b": 6.764, "c": 10.569, "beta": 121.1}, "sites": [["Sc", "4e", 0.0812, 0.0343, 0.258], ["Sc", "4e", 0.2122, 0.6656, 0.062], ["Sc", "4e", 0.4, 0.1978, 0.0529], ["Se", "4e", 0.3449, 0.1292, 0.7769], ["S", "2a", 0, 0, 0]], "relaxed_in": "r²SCAN", "starting_structure": "a calculated one from the Alexandria database", "slab": {"atoms": 36, "thickness_A": 13.5, "surface_cell": {"a": 6.15, "b": 9.08, "gamma": 94.3}}}, "values": {"surface_energy_J_per_m2": 1.32, "work_function_eV": 3.21, "tensile_surface_stress_averaged_over_directions_N_per_m": 1.0, "outer_atoms_move_out_from_slab_middle_A": {"Sc": -0.25}}, "ground_state": {"method": "r²SCAN", "program": "dft", "energy_above_hull_meV_per_atom": 64, "magnetic_order": "none"}, "notes_on_the_results": {"notes": ["Another cut of this face gives 1.27 J/m², as the mean of its two sides.", "Another cut of this face gives 1.26 J/m², as the mean of its two sides."]}, "run_times": {"this_property": ["The learned potential PET-OMat, first guess at the structure, which DFT may not use (18 atoms): 17 s on 4 vCPUs (AMD EPYC).", "The learned potential PET-OMat, screening and relaxations of candidate slabs, 3 runs (at most 112 atoms): from 49 s (1 face) to 8.7 min (15 faces) on 16 vCPUs, summing to 11 min.", "r²SCAN relaxation in a fixed cell (72 atoms, 12 k-points, cell with vacuum, 6 steps): 2.6 min on 16 vCPUs (AMD EPYC).", "r²SCAN single point, 3 runs: from 30 s (18 atoms, 600 k-points) to 2.0 min (72 atoms, 24 k-points, cell with vacuum) on 16 vCPUs (AMD EPYC), summing to 3.2 min.", "r²SCAN relaxation in a fixed cell, 5 runs (cell with vacuum): from 67 s (36 atoms, 24 k-points, 6 steps) to 5.1 min (72 atoms, 18 k-points, 6 steps) on 16 vCPUs (AMD EPYC), summing to 15 min.", "r²SCAN single point, 8 runs: from 40 s (18 atoms, 540 k-points) to 5.0 min (72 atoms, 30 k-points, cell with vacuum) on 16 vCPUs (AMD EPYC), summing to 17 min.", "Together these used 13 vCPU-hours.", "These runs were for 6 cuts of its faces together."]}}